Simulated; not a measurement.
{"formula": "Ti2Ni2In", "space_group": "P4/mbm", "property": "orbital make-up of the electronic states", "method": {"name": "r²SCAN, with Löwdin's projections of the states", "program": "our DFT code", "known_error": "In our tests on 61 crystals, our DFT code and VASP agreed within 0.05 eV on a centre and 1 point on a share nine times in ten, but another choice of orbitals often changes a share by 10 to 60% of itself, and typically moves a centre by 0.1 eV, or by 0.3 for an early metal's d and 0.7 for a metal's p."}, "notes": ["Our DFT code projects the states on free atoms' orbitals, made orthogonal by Löwdin's method, and our own script averages over energy, so counts and shares are approximate.", "A shell's centre is the mean energy of the middle 80% of its filled states, over all its element's atoms, and its marks are the means around their 10% and 90% points. Its count includes its share of the bonds, so a formally empty shell has one too.", "Energies are from the Fermi level, and states are counted down to −12 eV, or −17 for Ti 3d, In 5s and In 5p. A shell may have gaps between its marks, so its centre is a mean and needn't be a level. Weight in a distant band can pull a mark far out, and the centre too.", "Densities of states are of both spins, and are converged to about 5%, except beside narrow peaks and in dips. Those at the Fermi level are averaged over about 0.1 eV, so beside a steep edge they take in its tail.", "The rest of the states lies in shells that aren't named, such as most elements' outer s, or in no orbital, as between the atoms. Most metals' empty p shells aren't projected on, so their neighbours' counts and shares take in part of that weight.", "These states are calculated without spin–orbit coupling, which would split In 5p."], "structure": {"cell": {"a": 6.933, "c": 3.065}, "sites": [["Ti", "4g", 0.164, 0.664, 0], ["Ni", "4h", 0.3738, 0.8738, 0.5], ["In", "2b", 0, 0, 0.5]], "relaxed_in": "r²SCAN", "starting_structure": "a calculated one from the Alexandria database"}, "values": {"filled_shells": {"Ti 3d": {"electrons_per_atom": 2.9, "centre_eV": -2.11, "lower_mark_eV": -4.2, "upper_mark_eV": -0.4}, "Ni 3d": {"electrons_per_atom": 8.8, "centre_eV": -2.42, "lower_mark_eV": -3.5, "upper_mark_eV": -1.3}, "In 5s": {"electrons_per_atom": 1.2, "centre_eV": -6.59, "lower_mark_eV": -8.6, "upper_mark_eV": -2.7}, "In 5p": {"electrons_per_atom": 2.7, "centre_eV": -3.26, "lower_mark_eV": -6.4, "upper_mark_eV": -0.7}}, "states_at_the_fermi_level_per_eV_per_atom": 0.53, "mean_states_per_eV_per_atom_in_ranges_from_the_fermi_level": {"−1.5 to 0 eV": 0.8, "−0.3 to 0 eV": 0.54, "0 to 0.3 eV": 0.63, "0 to 1.5 eV": 1.02}, "shares_at_the_fermi_level_percent": {"Ti 3d": 55, "Ni 3d": 24, "In 5p": 9, "In 5s": 1, "the rest": 12}, "states_at_the_fermi_level_per_eV_per_atom_of_its_element": {"Ti 3d": 0.72, "Ni 3d": 0.31, "In 5s": 0.017, "In 5p": 0.23}}, "ground_state": {"method": "r²SCAN", "program": "our DFT code", "energy_above_hull_meV_per_atom": 0, "magnetic_order": "none"}, "notes_on_the_results": {"notes": ["Within 1.5 eV of the Fermi level the density of states, per eV and atom and averaged over about 0.1 eV, is highest (1.80) at +1.35 eV. Within 1.5 eV of the Fermi level it is lowest (0.53) at the Fermi level."]}, "run_times": {"this_property": ["Our DFT code, r²SCAN single point with density of states (10 atoms, 300 k-points, 2,100-point k-mesh for the density of states): 20 s on 16 vCPUs (AMD EPYC)."]}}